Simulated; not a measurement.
{"formula": "AgSeS", "space_group": "P2/m", "property": "plasma frequency and Fermi velocity", "method": {"name": "r²SCAN", "program": "The DFT code and BoltzTraP2 26.3.1", "known_error": "In our tests on 28 metals, its plasma frequencies missed the measured ones by 13% in the median and were mostly too high, most of all in the magnets Fe and FeSn, at 1.7 and 2.6 times the measured."}, "notes": ["BoltzTraP2 interpolated the bands from 416 irreducible k-points. The sums over the Fermi surface are at 300 K, without spin–orbit coupling. The plasma frequency is Drude's, unscreened. All electrons are taken to have one mean free path λ, which isn't calculated. Correlations that make electrons heavier are left out."], "values": {"plasma_frequency_eV": 4.55, "rms_fermi_velocity_1e5_m_per_s": 6.31, "resistivity_times_mean_free_path_1e-16_ohm_m2": 15.2, "lowest_plasma_frequency_eV": 4.08, "highest_plasma_frequency_eV": 5.07, "resistivity_times_mean_free_path_along_best_axis_1e-16_ohm_m2": 12.4, "resistivity_times_mean_free_path_along_worst_axis_1e-16_ohm_m2": 18.2}, "structure": {"cell": {"a": 5.111, "b": 3.974, "c": 6.481, "beta": 90.75}, "sites": [["Ag", "1a", 0, 0, 0], ["Ag", "1h", 0.5, 0.5, 0.5], ["Se", "2m", 0.1768, 0, 0.611], ["S", "2n", 0.342, 0.5, 0.0918]], "relaxed_in": "r²SCAN", "starting_structure": "a calculated one from the Alexandria database"}, "ground_state": {"method": "r²SCAN", "program": "dft", "energy_above_hull_meV_per_atom": 15, "magnetic_order": "none"}, "notes_on_the_results": {"notes": ["The plasma frequency is 5.07 eV at 2° from a, 4.43 along b and 4.08 at 2° from the normal to the ab plane, with a root mean square of 4.55. On their own k-mesh, these sums have 0.44 states per eV and atom at the Fermi level.", "The resistivity times λ is 12.4 × 10⁻¹⁶ Ω m² along a, 16.2 along b and 18.2 normal to the ab plane, with a harmonic mean of 15.2."]}, "run_times": {"this_property": ["r²SCAN single point with band energies (6 atoms, 320 k-points, bands at 162 k-points): 34 s on 4 vCPUs (Intel Xeon).", "r²SCAN single point with band energies, 2 runs (6 atoms, 320 k-points): 10 s (bands at 416 k-points) and 10 s (bands at 320 k-points) on 16 vCPUs (AMD EPYC).", "BoltzTraP2, band interpolation and Boltzmann transport, 2 runs (6 atoms, 3 bands): 5 s (162 irreducible k-points) and 5 s (416 irreducible k-points) on 4 vCPUs (Intel Xeon).", "Together these used 8.3 vCPU-minutes."]}}